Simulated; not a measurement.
{"formula": "CsLiPdF6", "space_group": "P312", "property": "spin–orbit splittings at the band edges", "method": {"name": "r²SCAN with spin–orbit coupling", "program": "dft", "known_error": "In our tests on 11 semiconductors with no atom heavier than tellurium, r²SCAN's split-off energies were typically 5% under the measured ones (in Carrier and Wei, arXiv:cond-mat/0403409), while its gaps are usually too narrow, and its spin splittings have had only one test against measurement (Sakano et al., arXiv:1205.3005)."}, "notes": ["The bands, and so the gap, were made self-consistent with spin–orbit coupling, with no atom moved.", "Coordinates of k are in the reciprocal axes of the conventional cell.", "The remaining notes are on the crystal's structure and ground state.", "In our tests on compounds of Rh, Ir, Pd, Pt or Au with oxygen or a halogen, the gap in r²SCAN was typically 30 to 50% narrower than HSE06's, which may itself be too wide."], "values": {"r²SCAN_gap_without_the_coupling_eV": 2.77, "r²SCAN_gap_with_the_coupling_eV": 2.71, "valence_top_at": "near k = (0.56, −0.13, 0.23)", "conduction_bottom_at": "near k = (0.33, 0.33, 0.04)", "valence_spin_splitting_meV": 23, "conduction_spin_splitting_meV": 3}, "structure": {"cell": {"a": 5.223, "c": 6.645}, "sites": [["Cs", "1a", 0, 0, 0], ["Li", "1d", "1/3", "2/3", 0.5], ["Pd", "1f", "2/3", "1/3", 0.5], ["F", "6l", 0.3745, 0.0193, 0.6626]], "relaxed_in": "r²SCAN", "starting_structure": "a calculated one from the Alexandria database"}, "ground_state": {"method": "r²SCAN", "program": "dft", "energy_above_hull_meV_per_atom": 31, "magnetic_order": "none"}, "notes_on_the_results": {"notes": ["Without the coupling, neither edge is a threefold level that lies clear of the other bands, so no split-off energy is given.", "Spins at the valence edge: the band's two branches lie 23 meV apart. The edge is a valley away from the k-points at which time reversal makes them meet, so it has no linear coefficient. Of such points the band comes nearest to the edge at M, 12 meV lower, near which its branches part by 2αk, with α of 0.11 eV Å roughly along [0 1 1], 0.05 roughly along [0 2 −1], and next to nothing at right angles to both.", "Spins at the conduction edge: the band's two branches lie 2.7 meV apart. The edge is a valley away from the k-points at which time reversal makes them meet, so it has no linear coefficient."]}, "run_times": {"this_property": ["r²SCAN+SOC single point with band energies (9 atoms, 81 k-points, with a search for the band edges over many further k-points): 16 s on 16 vCPUs (Intel Xeon)."]}}